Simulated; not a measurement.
{"formula": "TiBrCl2", "space_group": "Amm2", "property": "band gap", "method": {"name": "HSE06, without phonons or spin–orbit coupling", "program": "dft", "known_error": "In our tests on 44 magnetic insulators of 3d metals, HSE06 missed the measured gap, mostly an edge of absorption, by 0.7 eV on average, and was usually too wide."}, "notes": ["HSE06 can hold up moments and open a false gap in a compound that is really a metal, as many with one d electron or a mixed valence are.", "Coordinates of k are in the reciprocal axes of the conventional cell.", "The remaining notes are on the crystal's structure and ground state.", "r²SCAN+U+rVV10 can choose the wrong magnetic order, or give one to a crystal that really has none.", "A U can give moments to a compound with one d electron that really has none, as it does the metal SrVO₃, and VO₂, whose ions really pair."], "structure": {"cell": {"a": 5.979, "b": 11.156, "c": 6.292}, "sites": [["Ti", "4c", 0.2531, 0, 0], ["Br", "4d", 0, 0.1608, 0.1679], ["Cl", "2a", 0, 0, 0.6976], ["Cl", "2b", 0.5, 0, 0.3057], ["Cl", "4e", 0.5, 0.1492, 0.8431]], "relaxed_in": "r²SCAN+U+rVV10 (U = 1.4 eV on Ti)", "starting_structure": "a calculated one from the Open Quantum Materials Database"}, "values": {"band_gap_eV": 2.46, "gap_type": "direct", "valence_top_at": "zone-boundary point k = (0.5, 1, 0)", "conduction_bottom_at": "zone-boundary point k = (0.5, 1, 0)", "least_direct_gap_eV": 2.46, "sizes_of_the_largest_moments_within_atomic_spheres_μB": {"Ti": 0.73}}, "ground_state": {"method": "r²SCAN+U+rVV10", "program": "dft", "energy_above_hull_meV_per_atom": 31, "band_gap_eV": 1.56, "magnetic_order": "antiferromagnetic"}, "run_times": {"this_property": ["HSE06 single point with band energies (8 atoms, 36 k-points, bands at 4 k-points, spin-polarised): 26 s on 16 vCPUs (Intel Xeon)."]}}